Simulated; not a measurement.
{"formula": "BiCdS2Br", "space_group": "C2/m", "property": "Seebeck coefficient against doping and temperature", "of": {"carriers": "electrons"}, "method": {"name": "Boltzmann equation at a constant relaxation time, on r²SCAN's bands with spin–orbit coupling", "program": "The DFT code and BoltzTraP2 26.3.1", "known_error": "In our only tests with gaps over 1 eV in r²SCAN, on three oxides and TiCoSb, whose gaps reach 2.2 eV, it fell short of all 14 measured coefficients, typically by a third. Our checks add no k-points between the lines that a note describes, so a value can occasionally be off by several times what they show, above all where many bands cross near an edge, as in a supercell."}, "notes": ["Each mass is that of one parabolic band with as many electrons and the same conductivity or Seebeck coefficient.", "While one sign of carrier conducts, the coefficient depends on how the relaxation time changes with energy, and not on its length. The second set of values has scattering in proportion to the density of states, which in doped crystals missed measurements by more, nearly always falling short, and sometimes had the wrong sign.", "The highest power factor is sought among the dopings of 10¹⁷ to 10²¹ per cm³ that give the coefficient the carriers' own sign, and leave the Fermi level within 0.5 eV of the gap.", "Doping only moves the Fermi level in the static crystal's bands, which is crude at 10²¹ per cm³. Phonon drag and polarons are left out, and whether the crystal can be so doped or so heated isn't calculated.", "The remaining notes are on the crystal's structure and ground state.", "Without spin–orbit coupling, the gap in r²SCAN of a compound of Pb, Bi or Po can be far wider than the real one, as it is in PbTe and Bi₂Te₃.", "With spin–orbit coupling a gap in r²SCAN is usually too narrow, so it needn't be nearer the real one than the gap without."], "caution": "Some of these results are doubtful; see the notes after them.", "structure": {"cell": {"a": 13.073, "b": 4.03, "c": 9.656, "beta": 91.58}, "sites": [["Bi", "4i", 0.283, 0, 0.1941], ["Cd", "2a", 0, 0, 0], ["Cd", "2c", 0, 0, 0.5], ["S", "4i", 0.0812, 0, 0.7564], ["S", "4i", 0.3563, 0, 0.9464], ["Br", "4i", 0.3625, 0, 0.57]], "relaxed_in": "r²SCAN", "starting_structure": "a measured one from the Crystallography Open Database"}, "values": {"net_doping_per_cm3": [1e+18, 1e+19, 1e+20, 1e+21], "seebeck_coefficient_microvolt_per_K": {"300 K": [-534, -338, -163, -28], "600 K": [-628, -430, -237, -52], "900 K": [-665, -467, -269, -73]}, "seebeck_coefficient_with_scattering_by_density_of_states_microvolt_per_K": {"300 K": [-472, -275, -93, -44], "600 K": [-574, -377, -190, -55], "900 K": [-631, -433, -240, -66]}, "seebeck_coefficient_by_axis_microvolt_per_K": {"best conducting": {"300 K": [-545, -349, -175, -31], "600 K": [-639, -441, -247, -55], "900 K": [-672, -474, -276, -74]}, "second": {"300 K": [-489, -292, -103, 43], "600 K": [-556, -358, -161, 16], "900 K": [-596, -398, -200, -44]}, "third": {"300 K": [-532, -335, -148, 65], "600 K": [-591, -392, -192, 5], "900 K": [-629, -431, -233, -66]}}, "conductivity_over_relaxation_time_1e18_per_ohm_m_s": {"300 K": [0.037, 0.37, 3.3, 20], "600 K": [0.028, 0.28, 2.6, 18], "900 K": [0.023, 0.23, 2.2, 16]}, "conductivity_over_relaxation_time_by_axis_1e18_per_ohm_m_s": {"best conducting": {"300 K": [0.086, 0.86, 8.0, 57], "600 K": [0.07, 0.7, 6.8, 51], "900 K": [0.06, 0.6, 5.8, 45]}, "second": {"300 K": [0.02, 0.19, 1.4, 1.7], "600 K": [0.009, 0.088, 0.73, 1.7], "900 K": [0.0052, 0.052, 0.45, 1.6]}, "third": {"300 K": [0.0062, 0.061, 0.55, 0.85], "600 K": [0.0039, 0.038, 0.34, 0.96], "900 K": [0.0026, 0.026, 0.24, 1.1]}}, "undoped_seebeck_coefficient_microvolt_per_K": {"900 K": -157}, "undoped_seebeck_coefficient_with_scattering_by_density_of_states_microvolt_per_K": {"900 K": -568}, "undoped_seebeck_coefficient_by_axis_microvolt_per_K": {"best conducting": {"900 K": -514}, "second": {"900 K": 885}, "third": {"900 K": 386}}, "undoped_conductivity_over_relaxation_time_1e18_per_ohm_m_s": {"900 K": 0.00023}, "undoped_conductivity_over_relaxation_time_by_axis_1e18_per_ohm_m_s": {"best conducting": {"900 K": 0.00049}, "second": {"900 K": 0.00013}, "third": {"900 K": 7.9e-05}}, "undoped_carriers_of_each_sign_per_cm3": {"900 K": 6000000000000000.0}, "fermi_level_above_the_conduction_band_bottom_eV": {"300 K": [-0.1, -0.04, 0.04, 0.19], "600 K": [-0.26, -0.14, -0.01, 0.19], "900 K": [-0.44, -0.26, -0.08, 0.18]}, "conductivity_mass_in_electron_masses": {"300 K": [0.75, 0.76, 0.85, 1.4], "600 K": [1.0, 1.0, 1.1, 1.6], "900 K": [1.2, 1.2, 1.3, 1.8]}, "seebeck_mass_in_electron_masses": {"300 K": [1.4, 1.4, 1.5, 0.92], "600 K": [1.4, 1.4, 1.4, 0.87], "900 K": [1.3, 1.3, 1.2, 0.84]}, "highest_power_factor_over_relaxation_time_1e10_W_per_m_K2_s": {"300 K": 9.2, "600 K": 16, "900 K": 19}, "doping_at_that_power_factor_per_cm3": {"300 K": 2e+20, "600 K": 2e+20, "900 K": 3e+20}, "seebeck_coefficient_at_that_power_factor_microvolt_per_K": {"300 K": -132, "600 K": -175, "900 K": -188}, "gap_of_these_bands_eV": 1.72}, "ground_state": {"method": "r²SCAN", "program": "dft", "energy_above_hull_meV_per_atom": 0, "magnetic_order": "none"}, "notes_on_the_results": {"notes": ["The bands have a gap of 1.72 eV, against a gap of 2.15 eV without spin–orbit coupling.", "Within 0.3 eV of their bottom, the conduction bands have minima at the zone-boundary point k = (1, 0, 0) (one valley). Here k is in the reciprocal axes of the conventional cell. Valleys with a barrier of under 15 meV between them count as one. Where two bands cross, the interpolation can make the crossing look like a valley.", "The sums count the calculated bands' states within 1.2 eV of the band edges, with BoltzTraP2's limit on the Fermi function's argument (fd._FD_XMAX) set to 60. For the second set, our script finds the mean squared velocity at each energy in bins of 0.005 meV, on up to eight randomly shifted k-meshes.", "BoltzTraP2 interpolated the bands from 1,015 k-points that symmetry leaves distinct, and misses further points near the edges by about 1 meV. The crystal's lattice planes lie up to 9.7 Å apart, so each k-point near a band edge was put on a line of 12 across the zone, at right angles to those planes. As a check, the sums were repeated with lines of half as many, and with a Fourier series that is smoother from one line to the next, each time with other random shifts. That changes the given tables of Seebeck coefficients and conductivities by 2% or less, with a coefficient's size taken as at least 86 μV/K and at most 500.", "The undoped values hang on the gap, and the coefficient above all on the assumption that electrons and holes have the same relaxation time. At 900 K they hold only for a perfect crystal, since a real one's defects can outnumber so few carriers. At 300 and 600 K so few carriers cross the gap that they aren't given.", "The values without an axis are for grains of all orientations side by side. In so low a symmetry the axes are the conductivity's principal ones, which are found anew at each doping and temperature. It can conduct under 5% as well along the second and along the third as it does at best, so the coefficient there is of little use."]}, "run_times": {"this_property": ["r²SCAN+SOC single point with band energies, 3 runs (10 atoms, 40 k-points): from 18 s (bands at 50 k-points) to 51 s (bands at 230 k-points) on 16 vCPUs (AMD EPYC), summing to 1.7 min.", "r²SCAN+SOC single point with band energies, 3 runs (10 atoms, 40 k-points): from 66 s to 84 s (both of those: bands at 213 k-points) on 16 vCPUs (Intel Xeon), summing to 3.8 min.", "BoltzTraP2, band interpolation and Boltzmann transport, 3 runs (10 atoms, 10 bands): from 15 s (677 irreducible k-points) to 18 s (1,015 irreducible k-points) on 4 vCPUs (AMD EPYC), summing to 50 s.", "BoltzTraP2, band interpolation and search for valleys (10 atoms, 10 bands, 383 irreducible k-points): 4 s on 4 vCPUs (AMD EPYC).", "Together these used 91 vCPU-minutes."]}}